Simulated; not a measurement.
{"material": "amorphous SiZnO₃ on InGaAs₂", "family": "amorphous insulators on silicon, germanium and other cubic channels", "design": {"channel": "InGaAs2", "host": "Si", "guest": "Zn", "share": 0.5, "nitrogen": 0}, "what": "one periodic stack of amorphous SiZnO₃ and InGaAs₂(001), with two interfaces", "formula": "Ga24In24Zn34As40O114Si34", "method": "A stack is periodic, with two abrupt interfaces on InGaAs₂(001), and has no native oxide, interlayer, hydrogen or fixed charge. Both of the channel's faces end in Ga and In. The insulator has just enough extra anions to take the electrons of the faces' cut bonds. The channel is an unstrained, ordered cell of eight atoms, and not a random alloy. The insulator was melted and quenched between the faces by the learned potential PET-MAD, with every mass set to 25 u, under restraints that keep the channel whole, its back bonds free of anions, the anions apart and the film unpolarised. Then r²SCAN relaxed it for up to about eight steps at one k-point, with the channel's inner planes held, and lined up the two sides by the potentials at their atoms. The insulator's edges are medians over 6 cells of the glass alone, which PET-MAD quenched and r²SCAN relaxed. They are from PBE0 with 1/ε∞ of exact exchange, in one snapshot of PET-MAD's zero-point and 300 K vibrations. The channel's edges are HSE06's at r²SCAN's lattice, with the valence edge raised as spin–orbit coupling raises r²SCAN's. The code is our DFT code, but for the channel's lattice and spin–orbit shift and the glass's ε∞, which are VASP's.", "check_against_measurements": {"summary": "This method failed its check, against internal photoemission from one group on 12 channels and photoemission from seven groups on silicon. Between channels, a change in the insulator's conduction edge over the channel's valence edge was 0.68 eV off (root mean square), where 0.5 was allowed and predicting no change gives 0.70. A change of insulator was 0.69 eV off for electrons, against 0.64, and 0.87 for holes, against 0.92. Without silica, both were about twice as far off as predicting no change. Against internal photoemission, the conduction edges of insulators other than silica lay 0.5 eV too low on silicon, on average, and 0.5 eV too high on germanium. Barriers for holes were 0.7 eV too high on average, and Al₂O₃'s and HfO₂'s on silicon 0.9 to 2.3 eV too high. Nine of the alloy channels weren't compared, SiGe among them. The channel's gap, which the barrier for electrons subtracts, is unchecked, as are the density, the permittivity and the bonds.", "properties": {}}, "caveats": ["The potential feels no long-range field, and it sets where the ions near the interface end up, and so the interface's dipole. Melting eight pairs again in r²SCAN moved their mean barriers by up to 0.7 eV, and the standard errors leave that out.", "A stack has a gap if r²SCAN gives it over 0.3 eV at its one k-point. The others are averaged in, and the mean is unsound if they are the majority.", "By our own rule, a cell is partly crystallised if its cations' strongest Bragg peak is over half a perfect crystal's. Glassy ones have 0.15 to 0.4 of it, and some lie between.", "The hybrid's gaps of these glasses can miss those of real films by about 2 eV either way. Silica's is 9.9 eV against a measured 8.9 (Afanas'ev and Stesmans, 2000)."], "this_stack": {"electron_barrier_ev": 2.897, "hole_barrier_ev": 2.988, "r2scan_gap_at_one_k_point_ev": 1.425}, "mean_of_all_stacks": {"electron_barrier_ev": 2.108, "hole_barrier_ev": 3.777, "percent_with_a_gap": 100.0}, "partly_crystallised": false, "strongest_bragg_peak_of_the_cations": 0.122, "mean_atom_of_the_channel_faces": {"bonds_to_insulator_anions": 2.125, "bonds_to_insulator_cations": 0.312, "bonds_along_the_face": 0.0, "share_with_under_four_bonds": 0.0}, "largest_force_left_ev_angstrom": 0.084, "quench_ps": 14.1, "structure_from_learned_potential": {"lattice_angstrom": [[11.782, 0.0, 0.0], [0.0, 11.782, 0.0], [0.0, 0.0, 35.053]], "sites_fractional": [["Ga", 0.0165, 0.0261, 0.42], ["In", 0.2474, 0.2364, 0.4102], ["Ga", 0.9684, 0.4789, 0.4245], ["In", 0.2838, 0.7942, 0.413], ["Ga", 0.5466, 0.9501, 0.4322], ["In", 0.6933, 0.21, 0.4156], ["Ga", 0.5082, 0.5124, 0.4136], ["In", 0.7274, 0.7252, 0.4311], ["As", 0.1097, 0.3823, 0.38], ["As", 0.403, 0.1142, 0.3801], ["As", 0.1197, 0.8933, 0.3771], ["As", 0.3792, 0.6288, 0.375], ["As", 0.6105, 0.3727, 0.373], ["As", 0.8747, 0.1254, 0.3799], ["As", 0.6317, 0.8609, 0.3767], ["As", 0.8813, 0.628, 0.3846], ["Ga", 0.9967, 0.2518, 0.3376], ["In", 0.2594, 0.0112, 0.3346], ["Ga", 0.0008, 0.7522, 0.3386], ["In", 0.2457, 0.499, 0.3355], ["Ga", 0.4927, 0.2471, 0.3345], ["In", 0.7511, 0.9979, 0.3355], ["Ga", 0.5027, 0.7498, 0.3356], ["In", 0.7551, 0.504, 0.3368], ["As", 0.1151, 0.125, 0.2941], ["As", 0.385, 0.375, 0.2941], ["As", 0.1151, 0.625, 0.2941], ["As", 0.385, 0.875, 0.2941], ["As", 0.6151, 0.125, 0.2941], ["As", 0.885, 0.375, 0.2941], ["As", 0.6151, 0.625, 0.2941], ["As", 0.885, 0.875, 0.2941], ["Ga", 0.0, 0.0, 0.2521], ["In", 0.25, 0.25, 0.2521], ["Ga", 0.0, 0.5, 0.2521], ["In", 0.25, 0.75, 0.2521], ["Ga", 0.5, 0.0, 0.2521], ["In", 0.75, 0.25, 0.2521], ["Ga", 0.5, 0.5, 0.2521], ["In", 0.75, 0.75, 0.2521], ["As", 0.1151, 0.375, 0.2101], ["As", 0.385, 0.125, 0.2101], ["As", 0.1151, 0.875, 0.2101], ["As", 0.385, 0.625, 0.2101], ["As", 0.6151, 0.375, 0.2101], ["As", 0.885, 0.125, 0.2101], ["As", 0.6151, 0.875, 0.2101], ["As", 0.885, 0.625, 0.2101], ["Ga", 0.0, 0.25, 0.1681], ["In", 0.25, 0.0, 0.1681], ["Ga", 0.0, 0.75, 0.1681], ["In", 0.25, 0.5, 0.1681], ["Ga", 0.5, 0.25, 0.1681], ["In", 0.75, 0.0, 0.1681], ["Ga", 0.5, 0.75, 0.1681], ["In", 0.75, 0.5, 0.1681], ["As", 0.1151, 0.125, 0.126], ["As", 0.385, 0.375, 0.126], ["As", 0.1151, 0.625, 0.126], ["As", 0.385, 0.875, 0.126], ["As", 0.6151, 0.125, 0.126], ["As", 0.885, 0.375, 0.126], ["As", 0.6151, 0.625, 0.126], ["As", 0.885, 0.875, 0.126], ["Ga", 0.9992, 0.0046, 0.0848], ["In", 0.2515, 0.2521, 0.0823], ["Ga", 0.9988, 0.4989, 0.082], ["In", 0.2509, 0.7497, 0.0834], ["Ga", 0.5033, 0.9947, 0.0864], ["In", 0.7553, 0.2511, 0.0832], ["Ga", 0.5016, 0.496, 0.0855], ["In", 0.7609, 0.7422, 0.0842], ["As", 0.1182, 0.3791, 0.0383], ["As", 0.3999, 0.1225, 0.0428], ["As", 0.109, 0.8781, 0.0438], ["As", 0.391, 0.6198, 0.0436], ["As", 0.6144, 0.3739, 0.0423], ["As", 0.9037, 0.1372, 0.0407], ["As", 0.6184, 0.8678, 0.0469], ["As", 0.8968, 0.6329, 0.036], ["Ga", 0.0389, 0.2345, 0.9928], ["In", 0.2585, 0.995, 0.0079], ["Ga", 0.0219, 0.7655, 0.9914], ["In", 0.2267, 0.5393, 0.0014], ["Ga", 0.5331, 0.2224, 0.9998], ["In", 0.7517, 0.0069, 0.0127], ["Ga", 0.5167, 0.7336, 0.004], ["In", 0.7324, 0.5201, 0.0042], ["O", 0.9246, 0.2033, 0.8806], ["O", 0.7875, 0.0977, 0.5865], ["Si", 0.7861, 0.971, 0.5692], ["O", 0.4293, 0.6482, 0.8344], ["Si", 0.2084, 0.3555, 0.861], ["Zn", 0.1896, 0.1316, 0.6652], ["O", 0.2275, 0.2328, 0.8406], ["O", 0.7945, 0.7842, 0.8195], ["Si", 0.8177, 0.3208, 0.4788], ["O", 0.3915, 0.0862, 0.8583], ["Zn", 0.3848, 0.2237, 0.5046], ["O", 0.1265, 0.1054, 0.6116], ["O", 0.8233, 0.7941, 0.9126], ["Zn", 0.8109, 0.1405, 0.6392], ["O", 0.5098, 0.5145, 0.9168], ["O", 0.0484, 0.4352, 0.6411], ["O", 0.5695, 0.595, 0.7748], ["Si", 0.8734, 0.1674, 0.7765], ["Si", 0.4726, 0.9771, 0.8628], ["Si", 0.5999, 0.616, 0.9241], ["Zn", 0.1326, 0.9459, 0.6258], ["Zn", 0.441, 0.6116, 0.5476], ["O", 0.5819, 0.7028, 0.5278], ["O", 0.6561, 0.8759, 0.9552], ["O", 0.2304, 0.1327, 0.907], ["Si", 0.9198, 0.8243, 0.8313], ["Si", 0.5366, 0.6163, 0.6542], ["O", 0.9752, 0.7368, 0.8635], ["Si", 0.4146, 0.2302, 0.6409], ["O", 0.7713, 0.6545, 0.4868], ["O", 0.5095, 0.9649, 0.9086], ["O", 0.0209, 0.5118, 0.5446], ["O", 0.7138, 0.5773, 0.9009], ["O", 0.8594, 0.8858, 0.9816], ["Zn", 0.6507, 0.8576, 0.5217], ["Zn", 0.4954, 0.7384, 0.4695], ["Zn", 0.6706, 0.127, 0.9287], ["Si", 0.3384, 0.7431, 0.8508], ["Zn", 0.5337, 0.8758, 0.6094], ["O", 0.0768, 0.1303, 0.5152], ["O", 0.8871, 0.3546, 0.4407], ["Si", 0.9155, 0.4114, 0.6491], ["Si", 0.4411, 0.6044, 0.7897], ["Si", 0.2469, 0.6673, 0.4936], ["O", 0.4055, 0.9348, 0.5781], ["O", 0.5654, 0.6156, 0.6994], ["Si", 0.2306, 0.4706, 0.7857], ["O", 0.3699, 0.4874, 0.7864], ["O", 0.8197, 0.0479, 0.7599], ["Zn", 0.3345, 0.3302, 0.9379], ["Zn", 0.6343, 0.1827, 0.586], ["O", 0.3564, 0.7003, 0.5859], ["Zn", 0.0774, 0.827, 0.4877], ["Si", 0.849, 0.6199, 0.6982], ["O", 0.1892, 0.4543, 0.8301], ["O", 0.432, 0.1523, 0.6024], ["Si", 0.9893, 0.803, 0.5723], ["O", 0.6737, 0.8914, 0.5757], ["O", 0.2596, 0.2271, 0.4724], ["O", 0.581, 0.6296, 0.4377], ["O", 0.6147, 0.4926, 0.5095], ["O", 0.0063, 0.8383, 0.7952], ["O", 0.9182, 0.956, 0.846], ["Zn", 0.6917, 0.8927, 0.824], ["O", 0.2354, 0.7406, 0.6476], ["Si", 0.1591, 0.0568, 0.9378], ["Zn", 0.1626, 0.1153, 0.5618], ["O", 0.6504, 0.0857, 0.7115], ["O", 0.8582, 0.056, 0.6845], ["O", 0.4127, 0.8716, 0.4447], ["Zn", 0.9289, 0.0439, 0.8908], ["O", 0.3748, 0.7003, 0.7641], ["O", 0.9805, 0.2927, 0.9495], ["Si", 0.5802, 0.0855, 0.6715], ["O", 0.322, 0.1107, 0.5396], ["O", 0.4707, 0.4196, 0.4542], ["O", 0.786, 0.6808, 0.6619], ["O", 0.1776, 0.5937, 0.7724], ["Zn", 0.7862, 0.4159, 0.5655], ["Si", 0.0811, 0.4779, 0.5048], ["O", 0.9651, 0.6911, 0.5979], ["O", 0.0846, 0.1634, 0.4403], ["O", 0.2048, 0.539, 0.5047], ["O", 0.1126, 0.8616, 0.5811], ["O", 0.6477, 0.3456, 0.5833], ["Si", 0.6333, 0.5582, 0.7351], ["O", 0.6304, 0.8536, 0.4676], ["O", 0.1928, 0.9699, 0.6731], ["O", 0.7667, 0.4404, 0.9542], ["O", 0.7635, 0.5921, 0.5561], ["O", 0.181, 0.0114, 0.8437], ["O", 0.6074, 0.5248, 0.6283], ["O", 0.1111, 0.196, 0.706], ["O", 0.5999, 0.0913, 0.4492], ["Zn", 0.2056, 0.3985, 0.6407], ["Si", 0.9421, 0.7247, 0.9079], ["O", 0.648, 0.165, 0.6413], ["Zn", 0.2746, 0.829, 0.5667], ["Zn", 0.5753, 0.3636, 0.9187], ["Zn", 0.919, 0.0588, 0.4985], ["O", 0.7938, 0.2229, 0.8075], ["Si", 0.1236, 0.2149, 0.4821], ["O", 0.4825, 0.3457, 0.6341], ["Si", 0.3016, 0.6441, 0.6248], ["Zn", 0.9608, 0.1817, 0.6952], ["O", 0.2089, 0.7756, 0.5197], ["O", 0.2927, 0.6995, 0.893], ["O", 0.3826, 0.6536, 0.4962], ["O", 0.4457, 0.8209, 0.967], ["Si", 0.975, 0.3097, 0.9037], ["Zn", 0.053, 0.0029, 0.8123], ["O", 0.6158, 0.6356, 0.9718], ["Zn", 0.9089, 0.6177, 0.5187], ["O", 0.5535, 0.0827, 0.5467], ["O", 0.0346, 0.022, 0.9289], ["Zn", 0.2124, 0.7784, 0.9365], ["O", 0.0979, 0.3512, 0.8888], ["O", 0.7875, 0.0153, 0.9212], ["O", 0.8981, 0.9031, 0.5836], ["O", 0.0048, 0.5409, 0.4719], ["O", 0.5553, 0.7378, 0.9079], ["Si", 0.8209, 0.5037, 0.9177], ["O", 0.2362, 0.9446, 0.9506], ["O", 0.4564, 0.1495, 0.6758], ["O", 0.87, 0.4817, 0.6873], ["O", 0.9916, 0.9487, 0.4649], ["O", 0.5725, 0.9564, 0.6561], ["Si", 0.547, 0.4237, 0.6024], ["O", 0.2382, 0.7571, 0.8192], ["O", 0.1806, 0.7996, 0.744], ["O", 0.8779, 0.4066, 0.8912], ["O", 0.1931, 0.3696, 0.7598], ["O", 0.6597, 0.2498, 0.8954], ["Zn", 0.7731, 0.3561, 0.7274], ["Si", 0.2404, 0.7167, 0.7744], ["Zn", 0.3426, 0.5437, 0.9055], ["O", 0.9213, 0.5968, 0.9242], ["O", 0.9727, 0.7706, 0.5273], ["O", 0.8544, 0.4667, 0.6121], ["O", 0.8117, 0.1813, 0.4834], ["Si", 0.6805, 0.6099, 0.519], ["O", 0.5839, 0.9891, 0.8374], ["Si", 0.5675, 0.387, 0.4846], ["Zn", 0.0089, 0.765, 0.7488], ["Zn", 0.1146, 0.237, 0.7577], ["O", 0.6841, 0.3406, 0.4627], ["O", 0.1856, 0.7105, 0.4542], ["Zn", 0.6731, 0.8137, 0.6756], ["O", 0.7609, 0.6127, 0.7343], ["O", 0.7838, 0.9871, 0.5223], ["O", 0.1701, 0.6987, 0.9852], ["O", 0.1606, 0.1357, 0.9784], ["O", 0.0079, 0.142, 0.7868], ["Zn", 0.7745, 0.2451, 0.8583], ["O", 0.035, 0.7787, 0.9369], ["Si", 0.4271, 0.0664, 0.5661], ["O", 0.4767, 0.2797, 0.9551], ["O", 0.2801, 0.4756, 0.9518], ["Zn", 0.657, 0.1096, 0.5014], ["O", 0.4028, 0.5881, 0.6504], ["O", 0.4612, 0.4727, 0.5718], ["Zn", 0.2201, 0.8253, 0.6922], ["Zn", 0.807, 0.6293, 0.6109], ["O", 0.5685, 0.7417, 0.6391], ["O", 0.0882, 0.3435, 0.4942], ["O", 0.2202, 0.5379, 0.6123], ["O", 0.9652, 0.6787, 0.7095], ["Zn", 0.0588, 0.5521, 0.598], ["Si", 0.7887, 0.8925, 0.9419], ["Si", 0.5359, 0.8525, 0.9337], ["O", 0.2833, 0.2634, 0.6481], ["O", 0.6442, 0.1241, 0.9827], ["Si", 0.7689, 0.0128, 0.7179], ["O", 0.8843, 0.2566, 0.7402], ["O", 0.4016, 0.8627, 0.8549], ["O", 0.8854, 0.2799, 0.656], ["O", 0.6384, 0.4237, 0.7308], ["O", 0.5287, 0.2785, 0.5093], ["Si", 0.2551, 0.1108, 0.8606], ["O", 0.8427, 0.3865, 0.5168], ["O", 0.3217, 0.3857, 0.8854], ["O", 0.7474, 0.8794, 0.7165]]}, "structure_after_r2scan": {"lattice_angstrom": [[11.782, 0.0, 0.0], [0.0, 11.782, 0.0], [0.0, 0.0, 35.053]], "sites_fractional": [["Ga", 0.0162, 0.0216, 0.42], ["In", 0.2498, 0.2347, 0.4117], ["Ga", 0.9702, 0.4736, 0.4246], ["In", 0.2829, 0.7887, 0.4135], ["Ga", 0.5479, 0.9407, 0.4326], ["In", 0.6948, 0.1997, 0.4165], ["Ga", 0.507, 0.5053, 0.4129], ["In", 0.7269, 0.7163, 0.4316], ["As", 0.1108, 0.3779, 0.3806], ["As", 0.4035, 0.1151, 0.3801], ["As", 0.1202, 0.8897, 0.3773], ["As", 0.3794, 0.6255, 0.375], ["As", 0.6126, 0.366, 0.3735], ["As", 0.876, 0.1227, 0.3799], ["As", 0.6324, 0.8543, 0.3765], ["As", 0.8835, 0.6252, 0.3851], ["Ga", 0.9966, 0.2497, 0.3376], ["In", 0.2591, 0.0109, 0.3352], ["Ga", 0.0004, 0.7507, 0.3386], ["In", 0.2442, 0.4969, 0.3358], ["Ga", 0.4921, 0.2465, 0.3343], ["In", 0.7495, 0.9959, 0.3359], ["Ga", 0.5013, 0.7483, 0.3355], ["In", 0.7542, 0.5024, 0.3377], ["As", 0.1151, 0.125, 0.2941], ["As", 0.385, 0.375, 0.2941], ["As", 0.1151, 0.625, 0.2941], ["As", 0.385, 0.875, 0.2941], ["As", 0.6151, 0.125, 0.2941], ["As", 0.885, 0.375, 0.2941], ["As", 0.6151, 0.625, 0.2941], ["As", 0.885, 0.875, 0.2941], ["Ga", 0.0, 0.0, 0.2521], ["In", 0.25, 0.25, 0.2521], ["Ga", 0.0, 0.5, 0.2521], ["In", 0.25, 0.75, 0.2521], ["Ga", 0.5, 0.0, 0.2521], ["In", 0.75, 0.25, 0.2521], ["Ga", 0.5, 0.5, 0.2521], ["In", 0.75, 0.75, 0.2521], ["As", 0.1151, 0.375, 0.2101], ["As", 0.385, 0.125, 0.2101], ["As", 0.1151, 0.875, 0.2101], ["As", 0.385, 0.625, 0.2101], ["As", 0.6151, 0.375, 0.2101], ["As", 0.885, 0.125, 0.2101], ["As", 0.6151, 0.875, 0.2101], ["As", 0.885, 0.625, 0.2101], ["Ga", 0.0, 0.25, 0.1681], ["In", 0.25, 0.0, 0.1681], ["Ga", 0.0, 0.75, 0.1681], ["In", 0.25, 0.5, 0.1681], ["Ga", 0.5, 0.25, 0.1681], ["In", 0.75, 0.0, 0.1681], ["Ga", 0.5, 0.75, 0.1681], ["In", 0.75, 0.5, 0.1681], ["As", 0.1151, 0.125, 0.126], ["As", 0.385, 0.375, 0.126], ["As", 0.1151, 0.625, 0.126], ["As", 0.385, 0.875, 0.126], ["As", 0.6151, 0.125, 0.126], ["As", 0.885, 0.375, 0.126], ["As", 0.6151, 0.625, 0.126], ["As", 0.885, 0.875, 0.126], ["Ga", 0.9975, 0.0046, 0.0841], ["In", 0.2498, 0.2516, 0.0823], ["Ga", 0.9977, 0.4993, 0.0823], ["In", 0.2501, 0.7498, 0.0837], ["Ga", 0.5013, 0.996, 0.0862], ["In", 0.7513, 0.2549, 0.0829], ["Ga", 0.5006, 0.4964, 0.0855], ["In", 0.7571, 0.7477, 0.0838], ["As", 0.113, 0.3753, 0.0392], ["As", 0.3957, 0.1217, 0.0421], ["As", 0.1087, 0.875, 0.0429], ["As", 0.3867, 0.617, 0.044], ["As", 0.6056, 0.3727, 0.0414], ["As", 0.9016, 0.1408, 0.0414], ["As", 0.613, 0.8706, 0.0457], ["As", 0.8954, 0.6337, 0.0372], ["Ga", 0.0346, 0.233, 0.9923], ["In", 0.2594, 0.9897, 0.0062], ["Ga", 0.0343, 0.7447, 0.9932], ["In", 0.2325, 0.5227, 0.0008], ["Ga", 0.5192, 0.2253, 0.9967], ["In", 0.7418, 0.0195, 0.0132], ["Ga", 0.5104, 0.732, 0.0047], ["In", 0.7284, 0.521, 0.0062], ["O", 0.9072, 0.2065, 0.8816], ["O", 0.7784, 0.0898, 0.5881], ["Si", 0.7788, 0.9652, 0.5692], ["O", 0.4216, 0.6387, 0.8344], ["Si", 0.2007, 0.3485, 0.8581], ["Zn", 0.1776, 0.1183, 0.6655], ["O", 0.2162, 0.2239, 0.8387], ["O", 0.7859, 0.7719, 0.8232], ["Si", 0.8145, 0.3171, 0.4779], ["O", 0.3756, 0.0747, 0.856], ["Zn", 0.3838, 0.2133, 0.5064], ["O", 0.1225, 0.0899, 0.6114], ["O", 0.8117, 0.7995, 0.9146], ["Zn", 0.7991, 0.1326, 0.6408], ["O", 0.4899, 0.5113, 0.9189], ["O", 0.0379, 0.4231, 0.6403], ["O", 0.5648, 0.5926, 0.7749], ["Si", 0.8641, 0.1622, 0.7767], ["Si", 0.4488, 0.9601, 0.8616], ["Si", 0.5852, 0.6082, 0.9261], ["Zn", 0.1224, 0.9306, 0.6265], ["Zn", 0.4331, 0.5997, 0.547], ["O", 0.575, 0.6945, 0.5274], ["O", 0.6353, 0.8787, 0.9534], ["O", 0.2267, 0.1372, 0.9081], ["Si", 0.9089, 0.8217, 0.8337], ["Si", 0.5293, 0.6085, 0.6544], ["O", 0.9696, 0.7435, 0.8673], ["Si", 0.4029, 0.2197, 0.6425], ["O", 0.765, 0.6416, 0.4874], ["O", 0.476, 0.949, 0.9076], ["O", 0.0157, 0.5018, 0.545], ["O", 0.7006, 0.5646, 0.9054], ["O", 0.8367, 0.9095, 0.9801], ["Zn", 0.6488, 0.8481, 0.5213], ["Zn", 0.4931, 0.7293, 0.4695], ["Zn", 0.6686, 0.1446, 0.9284], ["Si", 0.3219, 0.7249, 0.8503], ["Zn", 0.5272, 0.8666, 0.6093], ["O", 0.0706, 0.1248, 0.5145], ["O", 0.8881, 0.35, 0.4407], ["Si", 0.9054, 0.4024, 0.6495], ["Si", 0.4358, 0.5981, 0.7895], ["Si", 0.2417, 0.6617, 0.493], ["O", 0.3978, 0.9241, 0.5783], ["O", 0.5602, 0.6088, 0.6994], ["Si", 0.2324, 0.4558, 0.7825], ["O", 0.3703, 0.4784, 0.7845], ["O", 0.8108, 0.0425, 0.7604], ["Zn", 0.2984, 0.2932, 0.9345], ["Zn", 0.6249, 0.1724, 0.588], ["O", 0.3475, 0.6874, 0.5852], ["Zn", 0.0716, 0.821, 0.4875], ["Si", 0.8435, 0.6147, 0.6985], ["O", 0.1864, 0.4455, 0.8265], ["O", 0.4172, 0.1387, 0.6047], ["Si", 0.9812, 0.7939, 0.5717], ["O", 0.6671, 0.8839, 0.5751], ["O", 0.2588, 0.2221, 0.4736], ["O", 0.579, 0.6229, 0.4367], ["O", 0.6047, 0.4834, 0.5098], ["O", 0.9934, 0.8342, 0.797], ["O", 0.9022, 0.9548, 0.8465], ["Zn", 0.6751, 0.8716, 0.8279], ["O", 0.2301, 0.7384, 0.6463], ["Si", 0.1499, 0.0571, 0.9377], ["Zn", 0.1524, 0.1068, 0.5615], ["O", 0.639, 0.0738, 0.7129], ["O", 0.8469, 0.047, 0.6854], ["O", 0.413, 0.8647, 0.4448], ["Zn", 0.9141, 0.0459, 0.8906], ["O", 0.3669, 0.6931, 0.7642], ["O", 0.9841, 0.2928, 0.9485], ["Si", 0.5695, 0.0756, 0.6729], ["O", 0.3145, 0.1029, 0.5402], ["O", 0.4664, 0.4103, 0.4531], ["O", 0.7812, 0.674, 0.662], ["O", 0.1761, 0.574, 0.7663], ["Zn", 0.7765, 0.4053, 0.5658], ["Si", 0.0768, 0.4714, 0.5051], ["O", 0.9557, 0.6814, 0.5969], ["O", 0.0871, 0.1577, 0.4397], ["O", 0.1992, 0.5346, 0.5052], ["O", 0.1051, 0.8501, 0.5808], ["O", 0.6374, 0.3349, 0.5836], ["Si", 0.6279, 0.5527, 0.7355], ["O", 0.6311, 0.8434, 0.4675], ["O", 0.169, 0.957, 0.6755], ["O", 0.7826, 0.4386, 0.9595], ["O", 0.7539, 0.5815, 0.5568], ["O", 0.1585, 0.0072, 0.8493], ["O", 0.5963, 0.5141, 0.6285], ["O", 0.1006, 0.1926, 0.7048], ["O", 0.5984, 0.0824, 0.4492], ["Zn", 0.1946, 0.389, 0.6436], ["Si", 0.9313, 0.7316, 0.9114], ["O", 0.6367, 0.1571, 0.6431], ["Zn", 0.2674, 0.8189, 0.567], ["Zn", 0.5319, 0.3558, 0.9126], ["Zn", 0.9099, 0.0533, 0.4973], ["O", 0.7862, 0.2186, 0.8079], ["Si", 0.1218, 0.2089, 0.4821], ["O", 0.4718, 0.3341, 0.6344], ["Si", 0.2938, 0.6363, 0.625], ["Zn", 0.9503, 0.1702, 0.6964], ["O", 0.2053, 0.7714, 0.5186], ["O", 0.2798, 0.6836, 0.8932], ["O", 0.3773, 0.6454, 0.4952], ["O", 0.4297, 0.8129, 0.9681], ["Si", 0.9674, 0.311, 0.9031], ["Zn", 0.0391, 0.9991, 0.8139], ["O", 0.6044, 0.6301, 0.9733], ["Zn", 0.9022, 0.6079, 0.5194], ["O", 0.5426, 0.0779, 0.5484], ["O", 0.0238, 0.0332, 0.9282], ["Zn", 0.2063, 0.7743, 0.9351], ["O", 0.0886, 0.347, 0.885], ["O", 0.7643, 0.0189, 0.9163], ["O", 0.891, 0.8954, 0.5823], ["O", 0.0004, 0.5353, 0.4724], ["O", 0.5413, 0.729, 0.9088], ["Si", 0.8164, 0.5031, 0.9211], ["O", 0.2246, 0.9421, 0.9488], ["O", 0.446, 0.1395, 0.6774], ["O", 0.8644, 0.4755, 0.6879], ["O", 0.9871, 0.9439, 0.4645], ["O", 0.5645, 0.9476, 0.6562], ["Si", 0.5365, 0.4125, 0.6029], ["O", 0.2204, 0.7268, 0.8188], ["O", 0.1684, 0.7867, 0.7448], ["O", 0.8741, 0.4122, 0.8925], ["O", 0.2022, 0.3491, 0.758], ["O", 0.6454, 0.2621, 0.8938], ["Zn", 0.7713, 0.3551, 0.7252], ["Si", 0.2307, 0.6992, 0.7731], ["Zn", 0.3216, 0.5269, 0.9084], ["O", 0.9101, 0.6034, 0.9265], ["O", 0.9662, 0.7618, 0.5265], ["O", 0.8427, 0.4569, 0.6128], ["O", 0.8044, 0.1771, 0.4808], ["Si", 0.6727, 0.5999, 0.5194], ["O", 0.5623, 0.9653, 0.837], ["Si", 0.5648, 0.379, 0.4831], ["Zn", 0.9962, 0.7596, 0.7509], ["Zn", 0.1071, 0.2275, 0.7572], ["O", 0.6831, 0.3421, 0.4608], ["O", 0.1809, 0.7038, 0.4533], ["Zn", 0.6655, 0.8053, 0.6761], ["O", 0.7553, 0.6076, 0.7345], ["O", 0.7756, 0.9869, 0.5225], ["O", 0.1748, 0.6808, 0.982], ["O", 0.1578, 0.1338, 0.9785], ["O", 0.9993, 0.1354, 0.7864], ["Zn", 0.7618, 0.2538, 0.8575], ["O", 0.0262, 0.7819, 0.9408], ["Si", 0.4168, 0.0571, 0.5675], ["O", 0.4521, 0.2652, 0.9519], ["O", 0.2575, 0.4438, 0.9512], ["Zn", 0.6441, 0.1118, 0.5022], ["O", 0.3949, 0.5835, 0.6513], ["O", 0.4512, 0.4605, 0.5717], ["Zn", 0.203, 0.8107, 0.6928], ["Zn", 0.7974, 0.62, 0.6111], ["O", 0.5646, 0.7323, 0.6384], ["O", 0.0862, 0.3379, 0.4936], ["O", 0.211, 0.5294, 0.6149], ["O", 0.9595, 0.6737, 0.7104], ["Zn", 0.052, 0.5432, 0.5983], ["Si", 0.7672, 0.9023, 0.941], ["Si", 0.5165, 0.8447, 0.9335], ["O", 0.2722, 0.2536, 0.6497], ["O", 0.6394, 0.1354, 0.9818], ["Si", 0.7588, 0.0035, 0.7192], ["O", 0.8761, 0.2507, 0.7405], ["O", 0.371, 0.8512, 0.8524], ["O", 0.8718, 0.2724, 0.6579], ["O", 0.6344, 0.4183, 0.7316], ["O", 0.532, 0.2636, 0.5057], ["Si", 0.2422, 0.1056, 0.8608], ["O", 0.8359, 0.3775, 0.5172], ["O", 0.3138, 0.3735, 0.8835], ["O", 0.7395, 0.8698, 0.7174]]}, "definitions": "The barrier for holes is the channel's valence edge less the insulator's, and that for electrons is the insulator's conduction edge less the channel's. By our own rule, the glass's valence edge passes over one filled level for every 20 anions, which in oxides usually puts it 0.2 to 0.7 eV under the highest, and with nitrogen can put it further. Its conduction edge passes over up to as many empty levels that are spread over fewer than ten atoms.", "run_times": ["r²SCAN and HSE06 on the channel's crystal in our DFT code (8 atoms): 279 s on 16 vCPUs (AMD EPYC).", "melt, quench and vibrations of the glass with PET-MAD, 6 runs (125 atoms): 3,108 to 3,259 s each on 4 vCPUs (AMD EPYC).", "r²SCAN relaxation of the glass in our DFT code, 6 runs (125 atoms): 172 to 608 s each on 16 vCPUs (AMD EPYC, Intel Xeon).", "levels of the glass in our DFT code, once with HSE06 and twice with dielectric-dependent PBE0, 6 runs (125 atoms): 510 to 662 s each on 16 vCPUs (AMD EPYC, Intel Xeon).", "melt and quench of the insulator on the channel with PET-MAD, 10 runs (270 atoms): 657 to 1,672 s each on 16 vCPUs (AMD EPYC, Intel Xeon).", "r²SCAN relaxation of the stack in our DFT code, 10 runs (270 atoms): 278 to 545 s each on 16 vCPUs (AMD EPYC, Intel Xeon)."]}